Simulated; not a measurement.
{"formula": "Tl4HoTm3S8", "space_group": "R-3m", "property": "refractive index and optical absorption", "method": {"name": "r²SCAN+rVV10 by independent particles, moved to HSE06's gap, without excitons, local fields, phonons or spin–orbit coupling", "program": "our DFT code", "known_error": "We have no test with 4f electrons held in the core, and in our tests on 54 other crystals with direct gaps over 1.2 eV, it missed the refractive index measured below the gap by 3% on average."}, "notes": ["If p, d or f levels of Tl form a band edge, spin–orbit coupling mixes them, which can brighten a weak or forbidden transition, though not one that parity forbids. The 4f electrons of Ho and Tm are held in the core, so every transition from or to them is missing, and the real crystal can absorb light below these onsets.", "Spin–orbit coupling, which is left out, narrows the band gap by an estimated 0.12 eV, and may move the onsets by as much.", "The onsets share the error of HSE06's gap. In our tests on six semiconductors with 4f electrons in the core, HSE06's gap was narrower than the measured one, mostly an edge of absorption, by 0.35 eV on average and by up to 0.6.", "Coordinates of k are in the reciprocal axes of the conventional cell.", "The remaining notes are on the crystal's structure and ground state.", "Ho and Tm are calculated as trivalent, with their 4f electrons held in the core, so those moments and levels are left out. Their PAW files are pslibrary's, regenerated with an added f projector that was set by agreement with VASP.", "Tm's empty 4f level may really lie below the conduction band, and narrow the gap.", "The gap in r²SCAN+rVV10 is typically 20 to 30% too narrow, by our tests.", "With spin–orbit coupling a gap in r²SCAN+rVV10 is usually too narrow, so it needn't be nearer the real one than the gap without.", "The ground state's values with spin–orbit coupling are our DFT code's without it, plus the changes that VASP finds in r²SCAN, since our DFT code can't add it with our PAW files that hold 4f electrons in the core."], "caution": "The crystal's structure or ground state is in some doubt; see the notes after the results.", "structure": {"cell": {"a": 7.869, "c": 22.393}, "sites": [["Tl", "3a", 0, 0, 0], ["Tl", "9e", 0.5, 0, 0], ["Ho", "3b", 0, 0, 0.5], ["Tm", "9d", 0.5, 0, 0.5], ["S", "6c", 0, 0, 0.2322], ["S", "18h", 0.1656, 0.8344, 0.1008]], "relaxed_in": "r²SCAN+rVV10", "starting_structure": "a calculated one from the Alexandria database"}, "values": {"refractive_index_at_long_wavelengths": 2.59, "electronic_permittivity": 6.71, "refractive_index_at_589_nm": 2.76, "refractive_index_at_589_nm_by_polarisation": {"across c": 2.72, "along c": 2.84}, "birefringence_at_long_wavelengths": 0.095, "birefringence_at_589_nm": 0.118, "abbe_number": null, "onset_of_direct_absorption_at_1_per_μm_eV": 3.33, "onset_above_band_gap_eV": 1.48, "onset_of_direct_absorption_at_10_per_μm_eV": 3.73, "direct_absorption_at_589_nm_per_μm": 0, "efficiency_of_an_ideal_solar_cell_0.5_μm_thick_by_direct_absorption_percent": 1.1}, "ground_state": {"method": "r²SCAN+rVV10", "program": "our DFT code", "energy_above_hull_meV_per_atom": 0, "magnetic_order_without_4f_moments": "none"}, "notes_on_the_results": {"notes": ["Every transition is moved up by 0.40 eV, which makes the least direct gap 2.35 eV, as in HSE06. The band gap in HSE06 is 1.85 eV, and without phonons nothing is absorbed between the two. The calculated cell is nearly 4 copies of a smaller one, whose bands it folds together, so the least direct gap here may be an indirect gap of that smaller cell.", "The transition across r²SCAN+rVV10's least direct gap, at the zone-boundary point k = (0, 0, 1.5) in this cell's folded zone, is forbidden or nearly so: its Kane energy 2|p|²/m is under 0.01 eV. The first transition at that point whose mean Kane energy is 1 eV or more lies 0.96 eV higher.", "Direct absorption that is under 1 per μm, but can still matter in a thick piece, begins at the least direct gap of 2.35 eV.", "The polarisations' onsets lie close together: their spread, from where one reaches 1 per μm to where all do, is 0.02 eV.", "Up to 9 eV, the mean ε₂, smoothed by 0.1 eV, has a peak of 18 at 4.7 eV.", "The mean index rises by 0.1477 from 656 to 486 nm, for an Abbe number of 12.0, which doesn't count, since the crystal absorbs at or near those wavelengths.", "Sunlight (AM1.5G) offers 18.4 mA/cm² above the band gap of 1.85 eV, of which a film 500 nm thick on a mirror, with no reflection at its front, absorbs 0.8 by direct transitions. With only the radiative loss of a perfect absorber with that gap, a film's efficiency would be 1.1%.", "The remaining notes are on the crystal's structure and ground state.", "The ground state's band edges weren't searched for again with spin–orbit coupling, so its gap with that may be too wide."]}, "run_times": {"this_property": ["Our DFT code, HSE06 single point with band energies (16 atoms, 25 k-points, bands at 1 k-point): 95 s on 16 vCPUs (Intel Xeon).", "Our DFT code, r²SCAN+rVV10 single point with independent-particle optics (16 atoms, 50 k-points, 165 bands, k·p interpolation between the k-points): 2.8 min on 4 vCPUs (Intel Xeon).", "Our DFT code, r²SCAN+rVV10 single point with independent-particle optics (16 atoms, 50 k-points, 1 k-point for the optics, 49 empty bands): 58 s on 4 vCPUs (Intel Xeon).", "Together these used 40 vCPU-minutes."]}}